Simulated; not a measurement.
{"series": "β-Hydride elimination from Et in ZnEtZ, in the gas", "what_changes": "the ligand Z, which stays", "about": "These values are gathered from the members' own records, and the series may have further members that aren't given here. A pair of members is compared in the methods that have both. The methods disagree on it if two put it in opposite orders, each by more than any stated margin, and it's otherwise too close to tell if one is within that margin. Signs are counted likewise. A percentage is null where the mean size is within the margin. Agreement between methods doesn't show that they're right.", "quantities": [{"quantity": "the reaction's enthalpy at 298 K, in kJ/mol", "methods_and_checks": ["Single points, in Gaussian bases, on PBE0-D3(BJ) structures, with shared vibrational and spin–orbit terms. CCSD(T) is in a triple-zeta basis, with MP2's correction to quadruple zeta. A member may never have been made. The check that follows covers only the members that are marked as within it. On 16 measured enthalpies of reductive elimination (of H2, CH4, SiH4 or a halogen, mostly from groups 13 and 14), ωB97M-V is off by a mean of 11 kJ/mol (3.7%), and passes the marks that were set beforehand."], "members": [{"member": "ZnHEt (Z = H)", "ωB97M-V": 101.4, "PBE0-D3(BJ)": 117.3, "r²SCAN-D4": 110.0, "ωB97M(2)": 106.3, "CCSD(T)": 109.1}, {"member": "ZnMeEt (Z = Me)", "ωB97M-V": 99.2, "PBE0-D3(BJ)": 114.9, "r²SCAN-D4": 107.5, "ωB97M(2)": 104.4, "CCSD(T)": 105.7}, {"member": "ZnEt2 (Z = Et)", "ωB97M-V": 99.5, "PBE0-D3(BJ)": 115.1, "r²SCAN-D4": 107.8, "ωB97M(2)": 104.6, "CCSD(T)": 105.9}, {"member": "ZnEtCl (Z = Cl)", "ωB97M-V": 104.2, "PBE0-D3(BJ)": 120.8, "r²SCAN-D4": 112.8, "ωB97M(2)": 109.6, "CCSD(T)": 113.3}], "agreement": {"margin": 4.0, "all methods": {"on_each_member's_sign": {"agree": 4, "disagree": 0}, "on_each_pair's_order": {"agree": 2, "disagree": 0, "too_close_to_tell": 4}}, "PBE0-D3(BJ) against ωB97M-V": {"on_each_member's_sign": {"agree": 4, "disagree": 0}, "on_each_pair's_order": {"agree": 2, "disagree": 0, "too_close_to_tell": 4}, "mean_difference": 15.9, "mean_absolute_difference_as_percent_of_the_mean_size": 15.8, "mean_absolute_difference_in_changes_between_members_as_percent_of_their_mean_size": null}, "r²SCAN-D4 against ωB97M-V": {"on_each_member's_sign": {"agree": 4, "disagree": 0}, "on_each_pair's_order": {"agree": 2, "disagree": 0, "too_close_to_tell": 4}, "mean_difference": 8.45, "mean_absolute_difference_as_percent_of_the_mean_size": 8.4, "mean_absolute_difference_in_changes_between_members_as_percent_of_their_mean_size": null}, "ωB97M(2) against ωB97M-V": {"on_each_member's_sign": {"agree": 4, "disagree": 0}, "on_each_pair's_order": {"agree": 2, "disagree": 0, "too_close_to_tell": 4}, "mean_difference": 5.15, "mean_absolute_difference_as_percent_of_the_mean_size": 5.1, "mean_absolute_difference_in_changes_between_members_as_percent_of_their_mean_size": null}, "CCSD(T) against ωB97M-V": {"on_each_member's_sign": {"agree": 4, "disagree": 0}, "on_each_pair's_order": {"agree": 2, "disagree": 0, "too_close_to_tell": 4}, "mean_difference": 7.42, "mean_absolute_difference_as_percent_of_the_mean_size": 7.3, "mean_absolute_difference_in_changes_between_members_as_percent_of_their_mean_size": null}}}, {"quantity": "the saddle point's enthalpy over the separate reactants at 298 K, in kJ/mol", "methods_and_checks": ["Single points, in Gaussian bases, on PBE0-D3(BJ) structures, with shared vibrational and spin–orbit terms. CCSD(T) is in a triple-zeta basis, with MP2's correction to quadruple zeta. A member may never have been made. The check that follows covers only the members that are marked as within it. A check on 9 measured activation energies (of β-hydride elimination from alkyls of B, Al and Ga, and of the decay of SiH4, Si2H6 and GeH4) missed its marks, as only 5 gave a saddle in PBE0. With ωB97M-V added for such saddles, 9 of the same cases give one, and ωB97M-V is off by a mean of 10 kJ/mol (6.3%), and most on Si2H6, whose saddle lies under its products. Its changes between like molecules are 83% off, and too few are clear for a verdict."], "members": [{"member": "ZnHEt (Z = H)", "ωB97M-V": 184.7, "PBE0-D3(BJ)": 181.2, "r²SCAN-D4": 166.1, "ωB97M(2)": 186.5, "CCSD(T)": 183.0}, {"member": "ZnMeEt (Z = Me)", "ωB97M-V": 192.9, "PBE0-D3(BJ)": 189.0, "r²SCAN-D4": 175.3, "ωB97M(2)": 194.9, "CCSD(T)": 192.0}, {"member": "ZnEt2 (Z = Et)", "ωB97M-V": 188.2, "PBE0-D3(BJ)": 184.2, "r²SCAN-D4": 169.8, "ωB97M(2)": 190.3, "CCSD(T)": 187.6}, {"member": "ZnEtCl (Z = Cl)", "ωB97M-V": 217.0, "PBE0-D3(BJ)": 214.8, "r²SCAN-D4": 204.0, "ωB97M(2)": 219.6, "CCSD(T)": 216.0}], "agreement": {"margin": 4.0, "all methods": {"on_each_member's_sign": {"agree": 4, "disagree": 0}, "on_each_pair's_order": {"agree": 5, "disagree": 0, "too_close_to_tell": 1}}, "PBE0-D3(BJ) against ωB97M-V": {"on_each_member's_sign": {"agree": 4, "disagree": 0}, "on_each_pair's_order": {"agree": 5, "disagree": 0, "too_close_to_tell": 1}, "mean_difference": -3.4, "mean_absolute_difference_as_percent_of_the_mean_size": 1.7, "mean_absolute_difference_in_changes_between_members_as_percent_of_their_mean_size": 5.7}, "r²SCAN-D4 against ωB97M-V": {"on_each_member's_sign": {"agree": 4, "disagree": 0}, "on_each_pair's_order": {"agree": 5, "disagree": 0, "too_close_to_tell": 1}, "mean_difference": -16.9, "mean_absolute_difference_as_percent_of_the_mean_size": 8.6, "mean_absolute_difference_in_changes_between_members_as_percent_of_their_mean_size": 17.3}, "ωB97M(2) against ωB97M-V": {"on_each_member's_sign": {"agree": 4, "disagree": 0}, "on_each_pair's_order": {"agree": 5, "disagree": 0, "too_close_to_tell": 1}, "mean_difference": 2.13, "mean_absolute_difference_as_percent_of_the_mean_size": 1.1, "mean_absolute_difference_in_changes_between_members_as_percent_of_their_mean_size": 2.5}, "CCSD(T) against ωB97M-V": {"on_each_member's_sign": {"agree": 4, "disagree": 0}, "on_each_pair's_order": {"agree": 5, "disagree": 0, "too_close_to_tell": 1}, "mean_difference": -1.05, "mean_absolute_difference_as_percent_of_the_mean_size": 0.5, "mean_absolute_difference_in_changes_between_members_as_percent_of_their_mean_size": 3.3}}}]}